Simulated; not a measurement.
{"formula": "V5P3N", "space_group": "P6_3/mcm", "property": "plasma frequency and Fermi velocity", "method": {"name": "r²SCAN", "program": "The DFT code and BoltzTraP2 26.3.1", "known_error": "In our tests on 28 metals, its plasma frequencies missed the measured ones by 13% in the median and were mostly too high, most of all in the magnets Fe and FeSn, at 1.7 and 2.6 times the measured."}, "notes": ["BoltzTraP2 interpolated the bands from 368 irreducible k-points. The sums over the Fermi surface are at 300 K, without spin–orbit coupling. The plasma frequency is Drude's, unscreened. All electrons are taken to have one mean free path λ, which isn't calculated. Correlations that make electrons heavier are left out.", "These are the figures of the magnetic order that is given, and can change much with that order."], "caution": "The crystal's structure or ground state is in some doubt; see the notes after the results.", "values": {"plasma_frequency_eV": 2.42, "rms_fermi_velocity_1e5_m_per_s": 2.08, "resistivity_times_mean_free_path_1e-16_ohm_m2": 18.9, "lowest_plasma_frequency_eV": 2.05, "highest_plasma_frequency_eV": 3.04, "resistivity_times_mean_free_path_along_best_axis_1e-16_ohm_m2": 12.6, "resistivity_times_mean_free_path_along_worst_axis_1e-16_ohm_m2": 25.2}, "structure": {"cell": {"a": 6.836, "c": 5.068}, "sites": [["V", "4d", "1/3", "2/3", 0], ["V", "6g", 0.2306, 0, 0.25], ["P", "6g", 0.5951, 0, 0.25], ["N", "2b", 0, 0, 0]], "relaxed_in": "r²SCAN", "starting_structure": "a calculated one from the Materials Project"}, "ground_state": {"method": "r²SCAN", "program": "dft", "energy_above_hull_meV_per_atom": 95, "magnetic_order": "antiferromagnetic"}, "notes_on_the_results": {"notes": ["The plasma frequency is 2.05 eV in the ab plane and 3.04 along c, with a root mean square of 2.42. On their own k-mesh, these sums have 0.59 states per eV and atom at the Fermi level.", "The resistivity times λ is 25.2 × 10⁻¹⁶ Ω m² in the ab plane and 12.6 along c, with a harmonic mean of 18.9.", "The remaining notes are on the crystal's structure and ground state.", "DFT often gives a metal weak moments that the real one lacks, so this one's may not be real."]}, "run_times": {"this_property": ["r²SCAN single point with band energies, 5 runs (18 atoms, 640 k-points, spin-polarised): from 1.9 min (bands at 56 k-points) to 2.9 min (bands at 320 k-points) on 16 vCPUs (AMD EPYC), summing to 12 min.", "BoltzTraP2, band interpolation and Boltzmann transport, 3 runs (18 atoms, 18 bands): from 6 s (56 irreducible k-points) to 8 s (368 irreducible k-points) on 4 vCPUs (AMD EPYC), summing to 20 s.", "Together these used 3.2 vCPU-hours."]}}